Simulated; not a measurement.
{"formula": "LaCo8Si5", "space_group": "I4/mcm", "property": "orbital make-up of the electronic states", "method": {"name": "r²SCAN, with Löwdin's projections of the states", "program": "our DFT code", "known_error": "In our tests on 61 crystals, our DFT code and VASP agreed within 0.05 eV on a centre and 1 point on a share nine times in ten, but another choice of orbitals often changes a share by 10 to 60% of itself, and typically moves a centre by 0.1 eV, or by 0.3 for an early metal's d and 0.7 for a metal's p."}, "notes": ["Our DFT code projects the states on free atoms' orbitals, made orthogonal by Löwdin's method, and our own script averages over energy, so counts and shares are approximate.", "A shell's centre is the mean energy of the middle 80% of its filled states, over all its element's atoms, and its marks are the means around their 10% and 90% points. Its count includes its share of the bonds, so a formally empty shell has one too.", "Energies are from the Fermi level, and states are counted down to −12 eV, or −17 for La 5d and Si 3p. A shell may have gaps between its marks, so its centre is a mean and needn't be a level. Weight in a distant band can pull a mark far out, and the centre too.", "Densities of states are of both spins, and are converged to about 5%, except beside narrow peaks and in dips. Those at the Fermi level are averaged over about 0.1 eV, so beside a steep edge they take in its tail.", "The rest of the states lies in shells that aren't named, such as most elements' outer s, or in no orbital, as between the atoms. Most metals' empty p shells aren't projected on, so their neighbours' counts and shares take in part of that weight.", "The d shell of La is wide enough to take in part of the neighbours' states, so its weight in the filled states and at the Fermi level can be too high.", "The f shell of La is empty in the free atom, so its count is mixed in from other states, and its weight in the filled states and at the Fermi level depends much on the projection.", "The remaining notes are on the crystal's structure and ground state.", "r²SCAN puts the magnetic metals Cr, Fe and Co too low in energy beside many of their compounds, so one that has been made can seem unstable, most of all where that element is among its competing phases.", "r²SCAN can give a metal moments that are too large, or that the real one lacks, and can choose the wrong order."], "values": {"filled_shells": {"La 5d": {"electrons_per_atom": 2.5, "centre_eV": -3.17, "lower_mark_eV": -7.9, "upper_mark_eV": -0.7}, "La 4f": {"electrons_per_atom": 0.2, "centre_eV": -2.03, "lower_mark_eV": -5.2, "upper_mark_eV": -0.4}, "Co 3d": {"electrons_per_atom": 7.9, "centre_eV": -2.41, "lower_mark_eV": -4.6, "upper_mark_eV": -0.7}, "Si 3p": {"electrons_per_atom": 3.0, "centre_eV": -4.66, "lower_mark_eV": -9.1, "upper_mark_eV": -1.4}}, "states_at_the_fermi_level_per_eV_per_atom": 0.35, "mean_states_per_eV_per_atom_in_ranges_from_the_fermi_level": {"−1.5 to 0 eV": 1.02, "−0.3 to 0 eV": 0.49, "0 to 0.3 eV": 0.49, "0 to 1.5 eV": 0.62}, "shares_at_the_fermi_level_percent": {"Co 3d": 59, "Si 3p": 22, "La 5d": 8, "La 4f": 1, "the rest": 11}, "states_at_the_fermi_level_per_eV_per_atom_of_its_element": {"La 5d": 0.38, "La 4f": 0.043, "Co 3d": 0.37, "Si 3p": 0.21}}, "structure": {"cell": {"a": 7.768, "c": 11.58}, "sites": [["La", "4a", 0, 0, 0.25], ["Co", "16k", 0.0602, 0.2015, 0], ["Co", "16l", 0.1176, 0.6176, 0.323], ["Si", "4d", 0, 0.5, 0], ["Si", "16l", 0.1779, 0.6779, 0.1293]], "relaxed_in": "r²SCAN", "starting_structure": "a calculated one from the Materials Project"}, "ground_state": {"method": "r²SCAN", "program": "our DFT code", "energy_above_hull_meV_per_atom": 33, "magnetic_order": "ferromagnetic"}, "notes_on_the_results": {"notes": ["Within 1.5 eV of the Fermi level the density of states, per eV and atom and averaged over about 0.1 eV, is highest (1.48) at −1.45 eV. Within 1.5 eV of the Fermi level it is lowest (0.34) at the upper end of that range."]}, "run_times": {"this_property": ["Our DFT code, r²SCAN single point with density of states (28 atoms, 6×6×6 k-mesh, 12×12×12 k-mesh for the density of states, spin-polarised): 4.6 min on 16 vCPUs (Intel Xeon)."]}}